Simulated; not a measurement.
{"formula": "Ca5Po4Se", "space_group": "Immm", "property": "refractive index and optical absorption", "method": {"name": "r²SCAN with spin–orbit coupling, by independent particles, with the shift that would give HSE06's gap without the coupling, and without excitons, local fields or phonons", "program": "dft", "known_error": "In our tests it missed 15 measured gaps of compounds of Tl, Pb or Bi by 0.4 eV on average, mostly too low, and eight refractive indices were 4% too high."}, "notes": ["Each transition is smeared by 0.1 eV, which limits how well an onset is placed.", "The remaining notes are on the crystal's structure and ground state.", "Nearly all the compounds of Po from which the hull is built are copies of like elements' compounds, so a missing competing phase is likelier than usual.", "Without spin–orbit coupling, the gap in r²SCAN+rVV10 of a compound of Pb, Bi or Po can be far wider than the real one, as it is in PbTe and Bi₂Te₃.", "With spin–orbit coupling a gap in r²SCAN+rVV10 is usually too narrow, so it needn't be nearer the real one than the gap without."], "caution": "Some of these results are doubtful; see the notes after them.", "structure": {"cell": {"a": 4.496, "b": 6.406, "c": 22.634}, "sites": [["Ca", "2a", 0, 0, 0], ["Ca", "4i", 0, 0, 0.2027], ["Ca", "4i", 0, 0, 0.4105], ["Po", "4j", 0.5, 0, 0.0997], ["Po", "4j", 0.5, 0, 0.3049], ["Se", "2d", 0.5, 0, 0.5]], "relaxed_in": "r²SCAN+rVV10", "starting_structure": "a guess, made by putting other elements into another crystal's structure, with its cell estimated from like compounds, by learned potentials and a fit to DFT's volumes"}, "values": {"refractive_index_at_long_wavelengths": 2.59, "electronic_permittivity": 6.69, "refractive_index_at_589_nm": 2.92, "refractive_index_at_589_nm_by_polarisation": {"along a": 2.92, "along b": 2.9, "along c": 2.93}, "birefringence_at_long_wavelengths": 0.01, "birefringence_at_589_nm": 0.022, "abbe_number": null, "onset_of_direct_absorption_at_1_per_μm_eV": 2.41, "onset_above_band_gap_eV": 1.07, "onset_of_direct_absorption_at_10_per_μm_eV": 2.73, "direct_absorption_at_589_nm_per_μm": 0.18, "efficiency_of_an_ideal_solar_cell_0.5_μm_thick_by_direct_absorption_percent": 8.7}, "ground_state": {"method": "r²SCAN+rVV10", "program": "dft", "energy_above_hull_meV_per_atom": 28, "magnetic_order": "none"}, "notes_on_the_results": {"notes": ["Every transition is moved up by 0.32 eV, which without the coupling would make the least direct gap 2.26 eV, as in HSE06. The coupling narrows r²SCAN's least direct gap by 0.63 eV, to 1.32 eV, which the shift makes 1.64 eV. It narrows r²SCAN's band gap by 0.67 eV, and the same change turns the 2.01 eV in HSE06 into 1.34 eV.", "Direct absorption that is under 1 per μm, but can still matter in a thick piece, begins at the least direct gap of 1.64 eV. The absorption at 589 nm is rough: near that height above the edge, a sum on this k-mesh without the coupling is up to 30% off the converged absorption. The absorption that is given below without the coupling is the converged one.", "The polarisations' onsets lie close together: their spread, from where one reaches 1 per μm to where all do, is 0.04 eV.", "Up to 9 eV, the mean ε₂, smoothed by 0.1 eV, has a peak of 8.9 at 5.0 eV.", "Light of 589 nm lies above the direct gap, so the index there is the real part of a complex one, which we haven't tested and which can change fast with the wavelength. The mean index rises by 0.4267 from 656 to 486 nm, for an Abbe number of 4.5, which doesn't count, since the crystal absorbs at or near those wavelengths.", "Sunlight (AM1.5G) offers 35.1 mA/cm² above the band gap of 1.34 eV, of which a film 500 nm thick on a mirror, with no reflection at its front, absorbs 9.4 by direct transitions. With only the radiative loss of a perfect absorber with that gap, a film's efficiency would be 8.7%. With so indirect a gap a real film also absorbs with a phonon's help, as silicon does, and could be far more efficient.", "Without the coupling, by the same functional and shift, absorption would reach 1 per μm at 3.02 eV, which is 1.01 eV above its band gap of 2.01 eV; the spread between polarisations would be 0.11 eV; the index at 589 nm would be 2.76; a film's efficiency would be 3.8%."]}, "run_times": {"this_property": ["r²SCAN single point, 2 runs (10 atoms): 16 s (25 k-points) and 37 s (120 k-points) on 4 vCPUs (Intel Xeon).", "r²SCAN single point with band energies, 2 runs (10 atoms, 25 k-points): 26 s (bands at 13 k-points) and 56 s (bands at 52 k-points) on 4 vCPUs (Intel Xeon).", "HSE06 single point with band energies (10 atoms, 25 k-points, bands at 2 k-points): 28 s on 16 vCPUs (Intel Xeon).", "r²SCAN+SOC single point with band energies (10 atoms, 25 k-points, with a search for the band edges over many further k-points): 3.8 min on 16 vCPUs (AMD EPYC).", "r²SCAN+SOC single point with independent-particle optics (10 atoms, 64 k-points, 1,728-point k-mesh for the optics, 164 empty bands): 38 min on 32 vCPUs (Intel Xeon).", "r²SCAN single point with independent-particle optics (10 atoms, 64 k-points, 1,728-point k-mesh for the optics, 82 empty bands): 3.8 min on 16 vCPUs (Intel Xeon).", "r²SCAN single point with independent-particle optics (10 atoms, 64 k-points, 82 empty bands, k·p interpolation between the k-points): 7.9 min on 4 vCPUs (Intel Xeon).", "Together these used 23 vCPU-hours."]}}